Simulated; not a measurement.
{"formula": "Hf2ON2", "space_group": "P1", "property": "point defect", "of": {"defect": "N on O's site", "site": ["O", "1a", 0.2181, 0.737, 0.2147]}, "method": {"name": "r²SCAN supercell at one k-point, searched from several starting structures in PBEsol, relaxed in VASP, given its energies by single points in our DFT code, corrected for its size, and set against HSE06's band edges", "program": "VASP 6.6.1 for the supercells' structures, with our DFT code for their energies, our DFT code for the band edges and the permittivity, and pydefect 0.10.1 for the correction", "known_error": "This sort of defect wasn't checked systematically, but donors' levels deeper than 0.1 eV were 0.4 eV from measured ones on average, and anion vacancies' 0.6 eV; formation energies were 0.5 eV off for Schottky and Frenkel pairs, nearly all in halides, and a like calculation of neutral oxygen vacancies was 0.8 eV off. All those tests but the oxygen vacancies' had VASP's energies for the supercells, and not our DFT code's. The cells weren't relaxed again in our DFT code, which would usually change the energies only slightly."}, "notes": ["The remaining notes are on the crystal's structure and ground state.", "The gap in r²SCAN is typically 20 to 30% too narrow, by our tests."], "caution": "Some of these results are doubtful; see the notes after them.", "values": {"host_band_gap_eV": 3.17, "stable_charges": [-1], "further_charges_may_be_stable": true, "transition_levels": [], "formation_energy_with_fermi_level_at_valence_band_top_eV": {"-1": 1.96}, "formation_energy_with_fermi_level_in_mid_gap_eV": 0.37, "growth_for_these_energies": {"favours_the_defect": "most", "chemical_potentials_from_elements_at_0_K_eV": {"N": -1.03, "O": -4.28}, "in_equilibrium_with": ["N₂ gas at 1000 K and 1 bar", "solid Hf₃N₄ from the Materials Project"]}, "opposite_growth": {"chemical_potentials_from_elements_at_0_K_eV": {"N": -1.5, "O": -4.6}, "in_equilibrium_with": ["solid Hf₃O₃N₂ from our own calculations", "solid Hf₇N₈ from OQMD"], "adds_to_formation_energy_eV": 0.16}}, "structure": {"cell": {"a": 8.689, "b": 8.705, "c": 8.704, "alpha": 109.6, "beta": 109.45, "gamma": 109.24}, "sites": [["Hf", "1a", 0, 0, 0], ["Hf", "1a", 0.0036, 0.509, 0.5024], ["Hf", "1a", 0.0485, 0.2622, 0.7332], ["Hf", "1a", 0.2193, 0.4714, 0.1884], ["Hf", "1a", 0.2426, 0.21, 0.4716], ["Hf", "1a", 0.2614, 0.7278, 0.9696], ["Hf", "1a", 0.2842, 0.9717, 0.7633], ["Hf", "1a", 0.4716, 0.1842, 0.2251], ["Hf", "1a", 0.4976, 0.427, 0.9391], ["Hf", "1a", 0.5028, 0.9376, 0.4332], ["Hf", "1a", 0.5329, 0.755, 0.7152], ["Hf", "1a", 0.7135, 0.4679, 0.6879], ["Hf", "1a", 0.7543, 0.712, 0.4826], ["Hf", "1a", 0.7638, 0.2411, 0.983], ["Hf", "1a", 0.7929, 0.9817, 0.2628], ["Hf", "1a", 0.966, 0.6921, 0.2267], ["O", "1a", 0.2181, 0.737, 0.2147], ["O", "1a", 0.2675, 0.2728, 0.2509], ["O", "1a", 0.4764, 0.4942, 0.7071], ["O", "1a", 0.5198, 0.995, 0.7045], ["O", "1a", 0.7063, 0.6915, 0.2039], ["O", "1a", 0.7351, 0.9845, 0.0087], ["O", "1a", 0.7841, 0.9939, 0.5165], ["O", "1a", 0.9798, 0.4867, 0.7519], ["N", "1a", 0.0088, 0.2545, 0.4631], ["N", "1a", 0.023, 0.7732, 0.5079], ["N", "1a", 0.0232, 0.9498, 0.2317], ["N", "1a", 0.2067, 0.9504, 0.9643], ["N", "1a", 0.2442, 0.1803, 0.7019], ["N", "1a", 0.2885, 0.71, 0.7361], ["N", "1a", 0.2988, 0.4987, 0.9874], ["N", "1a", 0.4777, 0.6789, 0.4401], ["N", "1a", 0.4879, 0.1847, 0.4888], ["N", "1a", 0.5248, 0.9567, 0.2013], ["N", "1a", 0.5279, 0.2348, 0.0209], ["N", "1a", 0.7202, 0.4496, 0.4306], ["N", "1a", 0.7634, 0.4649, 0.9413], ["N", "1a", 0.7921, 0.7531, 0.7483], ["N", "1a", 0.9758, 0.2032, 0.9232], ["N", "1a", 0.9959, 0.4529, 0.2464]], "relaxed_in": "r²SCAN", "starting_structure": "a calculated one from the Materials Project"}, "ground_state": {"method": "r²SCAN", "program": "our DFT code", "energy_above_hull_meV_per_atom": 0, "magnetic_order": "none"}, "notes_on_the_results": {"notes": ["Charges from +1 to −1 were calculated, in a supercell of 80 atoms whose images lie 10.0 Å apart. There, at one mean-value k-point, away from Γ, VASP relaxed twelve defect structures with PBEsol, and then, with r²SCAN, the best at each charge that the defect held. A relaxation stops, often at its first step in the second functional, once it is predicted to gain under 4 meV more in the first or 8 meV in the second, and that gain is counted. One that runs out of steps may have up to 50 meV left. The size correction (after Kumagai and Oba) uses a static permittivity of 23 to 25 by axis. Of three sites it is on the one that is lowest at a charge of −1, by 0.07 and 0.09 eV in PBEsol. Its other charges were started only there, and on another site its levels may differ. Of the eight sites that O has, only three were calculated.", "Aligned by the mean electrostatic potential, HSE06's valence-band top lies 0.46 eV below r²SCAN's, and its conduction-band bottom 0.25 eV above r²SCAN's, whose gap is 2.45 eV with the supercell's settings. These values leave out spin–orbit coupling, which hardly changes the ground state's gap. Unless it is said below, a deep level stays put while those edges move, so its depth changes by that edge's shift.", "The formation energies and levels are from single points in our DFT code with r²SCAN, at the same k-point, on the structures that VASP relaxed: the perfect cell's and the defect's at charges of +1 and −1, and also as the trapped hole distorts it. The elements' energies are our DFT code's too, as the chemical potentials are. The structures, the spins, the orbitals that decide which states count and the relaxation that follows a capture are VASP's. So are r²SCAN's own gap and band edges above, and the energy by which the perfect crystal traps a carrier, which therefore compares only roughly with the energies here.", "It isn't known whether the defect can turn positive.", "At a charge of −1, it has 4 Hf at 2.10 to 2.18 Å, where O had 4 Hf at 2.14 to 2.27 Å. At a charge of 0 the defect has the localised hole. 30% of its orbital is on one N, with 24% in all on three more N nearby. The first N's 4 bonds to Hf, of 2.10 to 2.18 Å, lengthen by between 0.01 and 0.16 Å.", "The following capture's numbers are only for information, and aren't settled, since the energy of one of its two charges isn't. At a charge of 0 the defect can capture an electron from the conduction-band bottom, which frees 2.96 eV. The atoms then move, by 2.0 amu^½ Å in mass-weighted distance, and give 0.64 eV to phonons, so the emission peaks at 2.32 eV. Of that relaxation, 0.21 eV is the correction for the cell's size, mostly for the ions' polarisation beyond it. The motion and its forces are only those within the cell. By the forces that set off that motion, the phonons' mean energy is 52 meV, and so the Huang–Rhys factor is 12. That makes the band 0.43 eV wide at half its height in the cold, and 0.49 eV at 300 K. The two states' parabolas cross 2.1 eV up, which is the classical barrier to capture without light. Any error in HSE06's gap passes into these energies.", "A hole traps itself beside it by 0.22 eV, and in the perfect crystal by perhaps 0.23 eV, both by VASP, so the defect hardly binds it, and the energy and levels at a charge of 0 aren't counted.", "These numbers aren't settled, and are only for information. With the Fermi level at the valence-band top, the formation energy came out at 4.02 eV at a charge of +1 and 1.75 eV at 0. A localised carrier's energy is from an orbital of the distorted cell without it, and moves with its band edge from r²SCAN to HSE06. Counted from the valence-band top, the runs put the level (0/−1) at 0.21 eV.", "N₂ and O₂ are taken as no richer than at 1000 K and 1 bar, and all else is at 0 K. With the Fermi level less than 1.21 eV below the conduction-band bottom its energy is below zero, so it would form until it had pushed the Fermi level back.", "Only the nearest neighbours are listed, so longer bonds may be left out. HSE06 often makes so wide a gap too narrow, by a few tenths of an eV or, in the widest, by over 2 eV, so levels may lie further from one edge or both than is given, and one just inside the true gap may be missed. The edges' error also passes into the formation energies of charged states, and of those with a shallow or localised carrier.", "Another form of this crystal is 2 meV per atom lower, so this one may be unstable to a distortion that this supercell can't hold."]}, "run_times": {"this_property": ["Our DFT code, r²SCAN single point (40 atoms, 3×3×3 k-mesh): 23 s on 16 vCPUs (AMD EPYC).", "Our DFT code, HSE06 single point with band energies (40 atoms, 3×3×3 k-mesh, bands at 1 k-point): 13 min on 32 vCPUs (Intel Xeon).", "Our DFT code, r²SCAN single point with band energies (40 atoms, 48 k-points, bands at 4 k-points): 51 s on 16 vCPUs (AMD EPYC).", "Our DFT code, r²SCAN DFPT Γ-point phonons, permittivity and Born charges with their ground state (40 atoms, 3×3×3 k-mesh, further k-points of its own for the field's response): 11 min on 16 vCPUs (AMD EPYC).", "pydefect, finite-size charge corrections, 15 runs: 2 to 3 s each on 4 vCPUs, summing to 37 s.", "Our DFT code, r²SCAN single point, 4 runs (80 atoms, 1 k-point): from 36 s to 90 s (charged cell) on 4 vCPUs (Intel Xeon), summing to 3.7 min.", "Our DFT code, r²SCAN single point with band energies (40 atoms, 48 k-points, bands at 12 k-points): 3.7 min on 4 vCPUs (Intel Xeon).", "Its runs, timed or not, include those on the perfect crystal, and any on an element, but not those behind its hull of competing phases."]}}